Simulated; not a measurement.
{"formula": "ScAl2CON", "space_group": "R-3m", "property": "relaxed structure and formation energy", "method": {"name": "r²SCAN", "program": "dft", "known_error": "On compounds other than oxides and halides in our tests, it missed measured formation enthalpies by 0.06 eV per atom and volumes by 1.6% on average. Its competing phases and elements may have used any of our builds. Put on one zero, their energies agreed within 0.13 meV per atom in nine of ten, but about one magnetic run in fifty ended in another state."}, "notes": ["A learned potential took the relaxation's first steps, and DFT finished it. No distortion of lower symmetry was looked for, except any that an order of spins or orbitals brings, so the crystal may be unstable against one.", "The hull is built from a list of measured and predicted phases of these elements, in the same method. Most of those were relaxed by a learned potential and then loosely by DFT, which in a few left the potential's cell as it was.", "In our tests the cohesive energies of 22 transition metals missed by 0.4 eV per atom on average, and a compound carries its elements' errors in proportion.", "A label such as Sc1 counts that element's sites, in the structure's order.", "Our list of phases has no other structure of this formula, so none was compared."], "caution": "Some of these results are doubtful; see the notes after them.", "structure": {"cell": {"a": 3.226, "c": 44.404}, "sites": [["Sc", "3a", 0, 0, 0], ["Sc", "3b", 0, 0, 0.5], ["Al", "6c", 0, 0, 0.1172], ["Al", "6c", 0, 0, 0.2686], ["C", "6c", 0, 0, 0.1996], ["O", "6c", 0, 0, 0.3104], ["N", "6c", 0, 0, 0.0734]], "relaxed_in": "r²SCAN", "before_relaxation": {"source": "a calculated one from the Materials Cloud three-dimensional crystals database, as copied in the data set Massive Atomic Diversity", "space_group": "R-3m", "cell": {"a": 3.224, "c": 44.289}, "sites": [["Sc", "3a", 0, 0, 0], ["Sc", "3b", 0, 0, 0.5], ["Al", "6c", 0, 0, 0.1175], ["Al", "6c", 0, 0, 0.2685], ["C", "6c", 0, 0, 0.1992], ["O", "6c", 0, 0, 0.3105], ["N", "6c", 0, 0, 0.0735]]}}, "values": {"formation_energy_eV_per_atom": -1.806, "energy_above_hull_meV_per_atom": 24, "cohesive_energy_eV_per_atom": 6.22, "band_gap_eV": 0.43, "gap_is_direct": false, "least_direct_gap_eV": 0.92, "density_g_per_cm3": 3.51, "volume_Å3_per_atom": 11.12, "magnetic_order": "none", "dimensions_of_bonding": 3, "is_polar": false, "nearest_neighbours_Å": {"Al–O": 1.86, "Al–N": 1.9, "Al–C": 2.0, "Sc–O": 2.12, "Sc–C": 2.37}, "neighbours": {"Sc1": "6 O at 2.12 Å [ScO₆ octahedron, angles 81 to 99°]", "Sc2": "6 C at 2.37 Å and 6 Al at 2.88 Å [ScC₆ octahedron, angles 86 to 94°]", "Al1": "1 N at 1.95 Å, 3 C at 2.00 Å and 3 Sc at 2.88 Å [AlNC₃ tetrahedron]", "Al2": "1 O at 1.86 Å and 3 N at 1.90 Å [AlON₃, with angles of 102 and 116°]", "C": "3 Al at 2.00 Å and 3 Sc at 2.37 Å", "O": "1 Al at 1.86 Å and 3 Sc at 2.12 Å", "N": "4 Al (3 at 1.90 and 1 at 1.95 Å)"}, "shortest_distances_of_other_pairs_Å": {"Al–Al": 2.98, "Sc–Sc": 3.23}, "lowest_mixture_of_other_formulas": [{"formula": "ScAlCO", "space_group": "P6_3mc", "share_of_atoms": 0.667, "formation_energy_eV_per_atom": -1.93, "structure_is_from": "the Materials Project"}, {"formula": "AlN", "space_group": "P6_3mc", "share_of_atoms": 0.333, "formation_energy_eV_per_atom": -1.631, "structure_is_from": "the Materials Project"}], "energy_above_that_mixture_meV_per_atom": 24}, "notes_on_the_results": {"notes": ["With a gap as narrow as this crystal's, r²SCAN can put the wrong valley lowest, as it does in Ge.", "Through its 6 O, Sc1 shares edges with 6 Sc, and corners with 6 Al. Through its 6 C, Sc2 shares edges with 6 Sc and 6 Al, and corners with 6 Al. Through its 3 C and 1 N, Al1 shares edges with 3 Sc, and corners with 3 Sc and 9 Al (Al–N/C–Al 102 to 107°). Through its 1 O and 3 N, Al2 shares corners with 3 Sc and 9 Al (Al–N–Al 102 to 116°).", "The formation energy is relative to hcp Sc (ferromagnetic in r²SCAN, unlike the real metal; the moments lower that metal by about 40 meV per Sc atom), fcc Al, graphite, O₂ molecules and N₂ molecules.", "No moments survive from a start with parallel spins.", "The band gap is indirect, from Γ to the zone-boundary point k = (0, 0.5, 1). The least direct gap lies at Γ. Here k is in the reciprocal axes of the conventional cell.", "In r²SCAN, a gap as narrow as this crystal's is often half the real one, or less."]}, "run_times": {"relaxation_and_ground_state": ["r²SCAN single point, 3 runs (12 atoms): from 8 s (100 k-points, spin-polarised) to 12 s (392 k-points) on 4 vCPUs (AMD EPYC), summing to 31 s.", "r²SCAN relaxation (12 atoms, 169 k-points, 5 steps): 14 s on 4 vCPUs (AMD EPYC).", "r²SCAN single point with band energies (12 atoms, 200 k-points, bands at 127 k-points): 9 s on 16 vCPUs (AMD EPYC).", "r²SCAN single point with band energies (12 atoms, 200 k-points, bands at 33 k-points): 9 s on 4 vCPUs (AMD EPYC).", "Together these used 6.0 vCPU-minutes."]}}